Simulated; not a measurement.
{"formula": "Ti4GeC3", "space_group": "P6_3/mmc", "property": "phonon spectrum", "method": {"name": "harmonic phonons by finite displacements in r²SCAN", "program": "The DFT code for the forces and phonopy 4.13 for the interpolation, with our own scripts for the force constants and sums", "known_error": "In our tests on crystals that r²SCAN makes metals without moments, the entropy at 298 K was typically 2% from the measured one and at worst 13% too low (13 crystals), the highest optical frequency at Γ, without any longitudinal shift, typically 4% and at worst 14% (14), and the zone's boundary wasn't tested."}, "notes": ["The force constants are from frozen waves at 8 distinct wavevectors, on a superlattice that is at least 12 Å across. The softest waves were calculated again with more k-points.", "The electrons are smeared by 0.15 eV, which weakens any anomaly that comes from the Fermi surface.", "The sums over the modes are given whether or not the crystal survives to each temperature, and leave out anharmonicity, thermal expansion and the electrons' part.", "The k-points can move a metal's low modes far: in our tests a denser mesh raised one by half in one metal, and made a large imaginary one real in another.", "An instability that the Fermi surface causes between the calculated wavevectors could be missed, as could a weak one to a uniform strain.", "The Debye temperature is that of a Debye spectrum with the same mean frequency, and can lie far from the usual one, which rests on the sound waves.", "The dispersion's lines are in the reciprocal axes of the conventional cell, and run from Γ up to the wave that doubles the primitive cell. A point with * is interpolated, which is least sure for the lowest branches, and can make a real mode imaginary."], "values": {"has_imaginary_modes": false, "highest_frequency_cm-1": 713, "optical_frequencies_at_gamma_cm-1": [70, 70, 79, 79, 108, 117, 117, 131, 149, 149, 156, 156, 214, 219, 219, 221, 221, 226, 268, 269, 269, 270, 270, 327, 349, 439, 441, 524, 524, 593, 593, 594, 594, 598, 598, 599, 599, 613, 613, 613, 613, 616, 629, 699, 701], "frequencies_at_zone_boundary_cm-1": {"A": [39, 39, 39, 39, 61, 61, 104, 104, 104, 104, 153, 153, 153, 153, 174, 174, 220, 220, 220, 220, 256, 256, 270, 270, 270, 270, 339, 339, 440, 440, 523, 523, 594, 594, 594, 594, 599, 599, 599, 599, 613, 613, 613, 613, 625, 625, 700, 700], "M": [99, 100, 128, 128, 203, 203, 247, 250, 254, 258, 260, 265, 277, 277, 280, 287, 291, 293, 303, 303, 306, 312, 346, 347, 360, 360, 366, 368, 415, 416, 562, 566, 583, 584, 584, 585, 586, 588, 588, 589, 607, 607, 636, 638, 668, 671, 712, 713], "L": [100, 100, 128, 128, 203, 203, 248, 248, 257, 257, 261, 261, 279, 279, 283, 283, 292, 292, 303, 303, 310, 310, 346, 346, 360, 360, 367, 367, 415, 415, 564, 564, 584, 584, 584, 584, 587, 587, 589, 589, 607, 607, 637, 637, 670, 670, 713, 713]}, "dispersion_cm-1": {"(ζ, 0, 0)": {"ζ = 0": [0, 0, 0, 70, 70, 79, 79, 108, 117, 117, 131, 149, 149, 156, 156, 214, 219, 219, 221, 221, 226, 268, 269, 269, 270, 270, 327, 349, 439, 441, 524, 524, 593, 593, 594, 594, 598, 598, 599, 599, 613, 613, 613, 613, 616, 629, 699, 701], "ζ = 1/4": [91, 92, 106, 112, 159, 164, 181, 183, 195, 203, 204, 206, 217, 239, 247, 247, 255, 264, 273, 276, 290, 290, 302, 304, 311, 324, 353, 359, 405, 406, 547, 549, 569, 570, 584, 584, 596, 598, 611, 612, 612, 612, 630, 633, 650, 651, 677, 677], "ζ = 1/2": [99, 100, 128, 128, 203, 203, 247, 250, 254, 258, 260, 265, 277, 277, 280, 287, 291, 293, 303, 303, 306, 312, 346, 347, 360, 360, 366, 368, 415, 416, 562, 566, 583, 584, 584, 585, 586, 588, 588, 589, 607, 607, 636, 638, 668, 671, 712, 713]}, "(ζ, ζ, 0)": {"ζ = 0": [0, 0, 0, 70, 70, 79, 79, 108, 117, 117, 131, 149, 149, 156, 156, 214, 219, 219, 221, 221, 226, 268, 269, 269, 270, 270, 327, 349, 439, 441, 524, 524, 593, 593, 594, 594, 598, 598, 599, 599, 613, 613, 613, 613, 616, 629, 699, 701], "ζ = 1/3*": [105, 105, 117, 118, 205, 205, 278, 278, 280, 280, 282, 282, 290, 294, 300, 300, 311, 311, 316, 316, 332, 332, 344, 344, 358, 358, 364, 364, 375, 376, 572, 572, 574, 574, 580, 581, 616, 616, 618, 618, 642, 644, 644, 644, 669, 669, 670, 670], "ζ = 1/2": [99, 100, 128, 128, 203, 203, 247, 250, 254, 258, 260, 265, 277, 277, 280, 287, 291, 293, 303, 303, 306, 312, 346, 347, 360, 360, 366, 368, 415, 416, 562, 566, 583, 584, 584, 585, 586, 588, 588, 589, 607, 607, 636, 638, 668, 671, 712, 713]}, "(0, 0, ζ)": {"ζ = 0": [0, 0, 0, 70, 70, 79, 79, 108, 117, 117, 131, 149, 149, 156, 156, 214, 219, 219, 221, 221, 226, 268, 269, 269, 270, 270, 327, 349, 439, 441, 524, 524, 593, 593, 594, 594, 598, 598, 599, 599, 613, 613, 613, 613, 616, 629, 699, 701], "ζ = 1/4*": [20, 20, 31, 57, 57, 89, 91, 91, 113, 113, 150, 150, 150, 155, 155, 197, 220, 220, 221, 221, 241, 265, 269, 269, 270, 270, 331, 346, 439, 440, 523, 524, 593, 593, 594, 594, 598, 598, 599, 599, 613, 613, 613, 613, 619, 628, 699, 701], "ζ = 1/2": [39, 39, 39, 39, 61, 61, 104, 104, 104, 104, 153, 153, 153, 153, 174, 174, 220, 220, 220, 220, 256, 256, 270, 270, 270, 270, 339, 339, 440, 440, 523, 523, 594, 594, 594, 594, 599, 599, 599, 599, 613, 613, 613, 613, 625, 625, 700, 700]}}, "density_of_states": {"bin_width_cm-1": 40, "percent_of_modes": [0, 1, 6, 4, 4, 7, 13, 13, 8, 5, 2, 0, 0, 2, 15, 12, 6, 3]}, "mean_frequency_cm-1": 391, "mean_frequency_by_element_cm-1": {"Ti": 300, "Ge": 146, "C": 595}, "debye_temperature_of_the_mean_frequency_K": 751, "widest_gap_cm-1": 82, "branch_groups": [{"branches": 30, "range_cm-1": [0, 441], "kinetic_energy_percent": {"Ti": 77, "Ge": 20}}, {"branches": 18, "range_cm-1": [523, 713], "kinetic_energy_percent": {"C": 95}}], "zero_point_energy_meV_per_atom": 72.8, "vibrational_free_energy_meV_per_atom": {"50 K": 73, "100 K": 72, "200 K": 65, "298 K": 52, "600 K": -25, "1000 K": -180}, "vibrational_entropy_J_per_K_mol_atoms": {"50 K": 0.6, "100 K": 3.1, "200 K": 10.0, "298 K": 16.4, "600 K": 31.1, "1000 K": 43.1}, "isochoric_heat_capacity_J_per_K_mol_atoms": {"50 K": 1.7, "100 K": 6.2, "200 K": 13.9, "298 K": 18.3, "600 K": 22.9, "1000 K": 24.2}, "isochoric_specific_heat_at_298_K_J_per_g_K": 0.488, "mean_on_site_force_constant_N_per_m": {"Ti": 276, "Ge": 107, "C": 257}, "rms_displacement_along_one_axis_at_298_K_Å": {"Ti": 0.052, "Ge": 0.084, "C": 0.059}, "rms_displacement_along_one_axis_at_0_K_Å": {"Ti": 0.036, "Ge": 0.043, "C": 0.05}, "rms_displacement_by_axis_at_298_K_Å": {"Ti": {"c": 0.052, "perpendicular to c": 0.052}, "Ge": {"c": 0.054, "perpendicular to c": 0.095}, "C": {"c": 0.061, "perpendicular to c": 0.058}}}, "structure": {"cell": {"a": 3.088, "c": 22.748}, "sites": [["Ti", "4e", 0, 0, 0.1583], ["Ti", "4f", "1/3", "2/3", 0.0527], ["Ge", "2c", "1/3", "2/3", 0.25], ["C", "2a", 0, 0, 0], ["C", "4f", "1/3", "2/3", 0.6114]], "relaxed_in": "r²SCAN", "starting_structure": "a calculated one from the Materials Cloud three-dimensional crystals database, as copied in the data set Massive Atomic Diversity"}, "ground_state": {"method": "r²SCAN", "program": "dft", "energy_above_hull_meV_per_atom": 0, "magnetic_order": "none"}, "notes_on_the_results": {"notes": ["The zone's boundary is listed only where a wave doubles the cell. The softest mode there has 64% of its kinetic energy on Ti, 24% on Ge and 12% on C, and moves the atoms mostly perpendicular to c."]}, "run_times": {"this_property": ["r²SCAN single point, 66 runs: from 14 s (16 atoms, 1,024 k-points) to 10 min (64 atoms, 256 k-points) on 16 vCPUs (AMD EPYC), summing to 5.0 h.", "phonopy, phonon spectrum and thermal properties from given force constants (16 atoms): 2 s on 4 vCPUs (AMD EPYC).", "phonopy, phonon density of states from given force constants (16 atoms): 2 s on 4 vCPUs (AMD EPYC).", "phonopy, phonon dispersion from given force constants (16 atoms): 2 s on 4 vCPUs (AMD EPYC).", "Together these used 81 vCPU-hours."]}}